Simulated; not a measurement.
{"formula": "PrAsO4", "space_group": "I4_1/a", "property": "Bader charges", "method": {"name": "r²SCAN, with Bader's analysis of the density", "program": "our DFT code", "known_error": "In our tests on ten compounds of lanthanides with 4f in the core, our DFT code's charge on the lanthanide was 0.03 to 0.08 e higher than VASP's, and no other element's differed by more."}, "notes": ["A Bader charge is not an oxidation state: in a salt it's usually smaller, and in an alloy it also counts how the atoms share the space.", "Our own script averages the atoms' charges, and gives any maximum of the density on a bond between two like atoms of a non-metal or metalloid to those atoms.", "The remaining notes are on the crystal's structure and ground state.", "Pr is calculated as trivalent, with its 4f electrons held in the core, so their moment and levels are left out. Its PAW file is pslibrary's, regenerated with an added f projector that was set by agreement with VASP.", "Pr's filled 4f level can really lie above the anions' bands, and narrow the gap greatly.", "The gap in r²SCAN is usually too narrow, unless a real 4f level lies inside it."], "structure": {"origin_choice": 2, "cell": {"a": 5.15, "c": 11.743}, "sites": [["Pr", "4a", 0, 0.25, 0.125], ["As", "4b", 0, 0.25, 0.625], ["O", "16f", 0.1324, 0.0049, 0.702]], "relaxed_in": "r²SCAN", "starting_structure": "a calculated one from the Materials Project"}, "values": {"mean_charges_e": {"Pr": 2.35, "As": 2.86, "O": -1.3}, "mean_basin_volumes_Å3": {"Pr": 16.4, "As": 7.0, "O": 13.6}}, "ground_state": {"method": "r²SCAN", "program": "our DFT code", "energy_above_hull_meV_per_atom": 0, "magnetic_order_without_4f_moments": "none"}, "run_times": {"this_property": ["Our DFT code, r²SCAN single point with Bader charges (12 atoms, 245 k-points): 16 s on 4 vCPUs (AMD EPYC)."]}}